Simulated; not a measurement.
{"formula": "CdCON2H4Cl2", "space_group": "P-1", "property": "lattice thermal conductivity", "of": {"temperature_K": 600}, "method": {"name": "the phonons' Boltzmann equation with three-phonon, four-phonon and isotope scattering, and wave-like tunnelling between branches, on forces from r²SCAN+rVV10", "program": "The DFT code, phono3py 4.13 and FourPhonon 1.3, with our own scripts for the force constants", "known_error": "In our tests near 300 K, some in PBEsol, crystals that were too anharmonic for this method or had imaginary modes came out at 0.3 to 4 times the measured value."}, "notes": ["An element's sites are numbered in the order in which the structure lists them.", "Wavevectors q are in the reciprocal axes of the conventional cell.", "The remaining notes are on the crystal's structure and ground state.", "The gap in r²SCAN+rVV10 is typically 20 to 30% too narrow, by our tests."], "caution": "Some of these results are doubtful; see the notes after them.", "values": {"conductivity_W_per_m_K": null}, "structure": {"cell": {"a": 3.739, "b": 8.072, "c": 9.648, "alpha": 76.63, "beta": 85.81, "gamma": 83.45}, "sites": [["Cd", "2i", 0.2633, 0.3823, 0.1828], ["C", "2i", 0.3221, 0.9713, 0.3135], ["O", "2i", 0.2145, 0.1228, 0.3245], ["N", "2i", 0.2288, 0.8386, 0.4151], ["N", "2i", 0.4802, 0.0613, 0.8011], ["H", "2i", 0.0828, 0.8579, 0.5041], ["H", "2i", 0.3343, 0.7182, 0.4134], ["H", "2i", 0.3727, 0.182, 0.801], ["H", "2i", 0.3698, 0.964, 0.8697], ["Cl", "2i", 0.19, 0.695, 0.9894], ["Cl", "2i", 0.2933, 0.5015, 0.6816]], "relaxed_in": "r²SCAN+rVV10", "starting_structure": "a measured one from the Crystallography Open Database"}, "ground_state": {"method": "r²SCAN+rVV10", "program": "dft", "energy_above_hull_meV_per_atom": 11, "magnetic_order": "none"}, "notes_on_the_results": {"notes": ["The conductivity isn't settled, since at 600 K the calculated widths of its phonons are on average 70.2% of their frequencies, counting none as over 100%, and we trust this perturbation theory only up to 8%. Without four-phonon scattering, whose calculated rates are unsure once they are so high, the mean width would be 11.4%. The fitted force constants give no imaginary phonon.", "Much of the heat would pass by tunnelling between modes, which this method overestimates in a crystal of weakly bound layers, chains or molecules. The solution itself came to 2.01 W/(m K), as a mean over directions. That and the figures below may be far off, and count as no values. In our tests, crystals that were too anharmonic mostly came out at 0.4 to 0.9 times their measured conductivities, but CuI at 4 times. The force constants were fitted to the forces in 142 randomly displaced supercells, with Born charges found by perturbation theory with r²SCAN.", "By direction, the solution came to 0.97 W/(m K) along a, 2.96 along b and 1.83 along c, and its principal values are 0.24, 2.61 and 3.20. The lowest lies 33° from a. The lowest isn't settled, since much of it is tunnelling between modes, which this method overestimates across weakly bound layers or chains. The middle principal value, 2.61, may be too high, since 98% of it is tunnelling between modes, which this method overestimates across weakly bound chains or molecules.", "The heat capacity is 2.35 MJ/(m³ K). In displacements as large as classical thermal motion's, the cubic forces are 22% of the harmonic ones. The strongest bonds set that figure, which says little of a loosely held atom. Over all the modes, most of which carry little heat, the phonons' widths are on average 70.2% of their frequencies, and would be 11.4% without four-phonon scattering. Four-phonon collisions make 76% of the scattering of those that carry the heat.", "Half of the heat is carried by phonons below 34 cm⁻¹, and nine tenths below 204, in a spectrum that reaches 3635 and whose widest gap runs from 1716 to 3403. Half is carried by free paths of over 0.63 nm, in modes that hold 0.58% of the heat capacity. Half is carried by phonons that are faster than 1.8 km/s, and half by those that live longer than 0.33 ps. These medians follow whichever modes still carry the heat, so more scattering can raise them.", "By frequency, in steps of 25 cm⁻¹ from zero, the shares of the heat are 27, 39, 7, 3, 1, 1, 6, 5, 5 and 3%, with 3% above 250. By branch, counted from the lowest at each wavevector, the first 6 carry 17, 30, 21, 3, 2 and 1%, and the other 60 together 28%.", "These are the 8 modes with the largest shares of the heat on this mesh of 275 wavevectors, each with its number of equivalent wavevectors, its frequency, speed and lifetime, and their joint share: branch 3 at q = (1/11, 0, 0), ×2, 29 cm⁻¹, 3.4 km/s, 1.0 ps, 5.6%; branch 2 at q = (1/11, 0, 0), ×2, 14 cm⁻¹, 2.3 km/s, 2.1 ps, 5.1%; branch 1 at q = (1/11, 1/5, 1/5), ×2, 14 cm⁻¹, 2.0 km/s, 1.9 ps, 3.1%; branch 3 at q = (1/11, 1/5, 0), ×2, 42 cm⁻¹, 3.6 km/s, 0.47 ps, 2.7%; branch 3 at q = (1/11, 0, 1/5), ×2, 30 cm⁻¹, 3.0 km/s, 0.55 ps, 2.0%; branch 2 at q = (0, 0, 1/5), ×2, 12 cm⁻¹, 2.1 km/s, 1.1 ps, 1.9%; branch 1 at q = (0, 0, 1/5), ×2, 9 cm⁻¹, 1.4 km/s, 2.3 ps, 1.8%; branch 2 at q = (1/11, 2/5, 2/5), ×2, 34 cm⁻¹, 2.4 km/s, 1.00 ps, 1.8%. The modes nearest Γ also stand for the longer waves that the mesh misses, so their shares, and those of the lowest frequencies, depend on the mesh. The four-phonon rates are sampled at random, so the lifetime and share of a mode that is scattered mostly that way can be far off.", "It would be 15% higher without four-phonon scattering, the same with one isotope of each element, and the same by relaxation times. Tunnelling between modes gives 98% of it, or 2.0 W/(m K), which is left out of the shares of the heat above. In grains of 100 nm, whose walls scatter every phonon, it is 2.01 W/(m K), or 100% as much. That includes 2.0 W/(m K) of tunnelling, which was calculated again with the walls' scattering added to the modes' widths. Of the heat in those grains, tunnelling aside, half is carried below 35 cm⁻¹ and nine tenths below 205, and the lowest three branches carry 67%. Tunnelling isn't calculated again for the mean values without four-phonon scattering and with one isotope of each element, but is held at 2.0 W/(m K).", "By the fitted force constants, the lowest optical mode at Γ is 47 cm⁻¹, moving the atoms mostly along a, with 69% of its kinetic energy on Cd and 27% on Cl (23% on Cl2); and the lowest mode of the waves that double the cell, at q = (0, 1/2, 0), is 15 cm⁻¹, with 59% of its kinetic energy on Cd and 32% on Cl (17% on Cl2 and 15% on Cl1). Under 40 cm⁻¹ the fit can be off by tens of cm⁻¹, and can hide a weak instability. A mode can be low because its atoms are heavy, so these shares needn't show which atom is held most loosely.", "At 600 K its phonons are strongly damped. Heat then also shifts their frequencies, which is left out, and can change the value by a third or more. The widths and the four-phonon share may be too high, and the conductivity too low, since the crystal has stiff bonds, with phonons up to 3635 cm⁻¹, and where such bonds swing, as in a molecular ion, this method can overstate four-phonon scattering. Hydrogen's zero-point motion is large, and its effect on the force constants is left out. In our test, r²SCAN gave LiH 1.5 times its measured conductivity, and NaH 3 times a pressed pellet's.", "In its harmonic spectrum, by frozen waves, a mode at Γ or on the zone's boundary is too soft, beside the calculation's noise, to be sure of its frequency or that it's real."]}, "run_times": {"this_property": ["Drawing of randomly displaced supercells: 3 s on 4 vCPUs (AMD EPYC).", "r²SCAN+rVV10 single point, 146 runs: from 5 s (66 atoms, 4 k-points) to 25 s (110 atoms, 2×2×2 k-mesh) on 16 vCPUs (AMD EPYC), summing to 27 min.", "r²SCAN DFPT permittivity and Born charges with their ground state (22 atoms, 36 k-points, further k-points of its own for the field's response): 31 s on 16 vCPUs (AMD EPYC).", "phono3py and FourPhonon, phonon Boltzmann transport with three-phonon scattering and randomly sampled four-phonon processes, after a fit of force constants to given forces (22 atoms, 275 three-phonon q-points): 19 min on 16 vCPUs (AMD EPYC).", "Together these used 12 vCPU-hours."]}}